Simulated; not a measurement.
{"formula": "TiAl", "space_group": "P4/mmm", "property": "relaxed structure and ground state", "method": {"name": "AM05", "program": "VASP 6.6.1", "in_general": "The crystal is relaxed with density functional theory in VASP, a plane-wave PAW code, using AM05, a GGA functional, with spin. DFT starts from a learned potential's guess (PET-MAD or PET-OMat) where that lies near the starting structure, and from the starting structure too where the guess goes far. A few collinear magnetic orders are tried wherever a moment survives, and the relaxation keeps the starting symmetry unless such an order lowers it. All this is at 0 K, for perfectly ordered crystals, without zero-point energy, spin–orbit coupling, a Hubbard U or long-range dispersion forces. VASP gives the energies, forces and stresses, and our own optimiser moves the atoms and the cell, with the stress corrected for the finite cutoff."}, "structure": {"cell": {"a": 2.797, "c": 4.032}, "sites": [["Ti", "1a", 0, 0, 0], ["Al", "1d", 0.5, 0.5, 0.5]], "relaxed_in": "AM05", "starting_structure": "a calculated one from the Materials Project", "before_relaxation": {"space_group": "P4/mmm", "cell": {"a": 2.811, "c": 4.066}, "sites": [["Ti", "1a", 0, 0, 0], ["Al", "1d", 0.5, 0.5, 0.5]]}}, "values": {"volume_Å3_per_atom": 15.77, "density_g_per_cm3": 3.94, "formation_energy_eV_per_atom": -0.404, "band_gap_eV": 0.0, "magnetic_order": "none"}, "notes_on_the_results": {"notes": ["Relaxed TiAl: space group P4/mmm, 2 atoms in the primitive cell, 15.77 Å³ per atom, 3.94 g/cm³", "Neighbours: Ti has 4 Ti at 2.80 Å and 8 Al at 2.82 Å [cuboctahedron]. Al has 4 Al at 2.80 Å and 8 Ti at 2.82 Å [cuboctahedron].", "Formation energy: −0.404 eV per atom, from ω-Ti (space group P6/mmm; AM05 puts this form 16 meV per atom lower than hcp Ti) and fcc Al (space group Fm-3m).", "Magnetism: no moments. No lower state came from starting with parallel or opposed spins.", "Band gap (AM05): none, so it is a metal. The density of states at the Fermi level, averaged over about 0.1 eV, is 0.90 per eV per atom."]}, "run_times": {"this_calculation": ["VASP, AM05 single point, 9 runs (light settings): from 7 s (2 atoms, 1,200 k-points) to 80 s (4 atoms, 600 k-points, spin-polarised) on 16 vCPUs, summing to 3.2 min.", "The learned potential PET-OMat, finite-difference Hessian to precondition DFT's relaxation, 2 runs (2 atoms): 11 to 12 s each on 4 vCPUs (AMD EPYC).", "VASP, AM05 relaxation, 2 runs (2 atoms): 31 s (1,372 k-points, 4 steps) and 42 s (3,388 k-points, 3 steps) on 16 vCPUs (Intel Xeon).", "VASP, AM05 single point with band energies (2 atoms, 1,372 k-points, bands at 298 k-points): 15 s on 16 vCPUs (Intel Xeon).", "Together these used 77 vCPU-minutes."]}}